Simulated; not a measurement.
{"formula": "Y4Pd15Sn", "space_group": "P4/mmm", "property": "Mössbauer parameters", "of": {"nucleus": "119Sn"}, "method": {"name": "r²SCAN", "program": "dft", "known_error": "In our tests its isomer shifts missed 27 measured ones by 0.12 mm/s on average, and its splittings were typically a quarter off, and too large for tin(II)."}, "notes": ["The parameters are for atoms at rest. Velocities are for the γ ray of 23.87 keV. The splitting has the sign of eQVzz, for the excited level's tabulated quadrupole moment Q of −132 mb (Stone, IAEA, INDC(NDS)-0833, 2021).", "The isomer shift is against CaSnO₃ or SnO₂, from the density at the nucleus by a straight line that is fitted to the measured shifts of 27 sites. How well it ranks similar crystals hasn't been tested.", "Spin–orbit coupling is left out, which can move the gradients at and beside Sn. In our tests it moved some heavy elements' by next to nothing, and Bi's in Bi₂Se₃ by over half."], "structure": {"cell": {"a": 4.085, "c": 20.308}, "sites": [["Y", "2g", 0, 0, 0.1974], ["Y", "2g", 0, 0, 0.3992], ["Pd", "1c", 0.5, 0.5, 0], ["Pd", "2e", 0, 0.5, 0.5], ["Pd", "2h", 0.5, 0.5, 0.1958], ["Pd", "2h", 0.5, 0.5, 0.3985], ["Pd", "4i", 0, 0.5, 0.0945], ["Pd", "4i", 0, 0.5, 0.2977], ["Sn", "1a", 0, 0, 0]], "relaxed_in": "r²SCAN", "starting_structure": "a calculated one from the Alexandria database"}, "values": {"sites": {"Sn": {"isomer_shift_mm_per_s": 1.74, "quadrupole_splitting_mm_per_s": 0.21, "Vzz_1e21_V_per_m2": -2.53, "asymmetry": 0, "Vzz_axis": "along c"}}}, "ground_state": {"method": "r²SCAN", "program": "dft", "energy_above_hull_meV_per_atom": 2, "magnetic_order": "none"}, "notes_on_the_results": {"notes": ["By Löwdin's projections, Sn's valence shell holds 1.43 s and 2.43 p electrons, of which the p orbital along the axis of Vzz holds 0.84 electrons, and the two across it 0.80 each on average. These counts move charge from anions to cations, so they compare only between sites with like neighbours, and to about 0.03 electron. In our tests an imbalance of under 0.2 electron followed the gradient poorly. In a few test crystals an s electron was worth about +3.6 mm/s of shift, and a p electron −0.4."]}, "run_times": {"this_property": ["r²SCAN single point with electric field gradients, 2 runs (20 atoms): 14 s (288 k-points) and 26 s (576 k-points) on 16 vCPUs.", "r²SCAN single point (20 atoms, 676 k-points): 57 s on 16 vCPUs (Intel Xeon).", "Together these used 26 vCPU-minutes."]}}